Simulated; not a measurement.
{"formula": "CrTiS3", "space_group": "R-3", "property": "magnetic ground state among collinear orders", "method": {"name": "r²SCAN", "program": "dft", "known_error": "On metals of V to Ni other than oxides and halides in our tests, it told rightly whether a magnet has a net moment or is an antiferromagnet in 82 of 96, made strong magnets' net moments 14% too large on average, and gave moments to 13 of 22 that have no magnetic order. Its competing phases and elements may have used any of our builds. Put on one zero, their energies agreed within 0.13 meV per atom in nine of ten, but about one magnetic run in fifty ended in another state."}, "notes": ["The moments are spins alone, and a site's is that within a sphere whose radius is about 0.4 of its atom's shortest bond.", "The polarisation is averaged over about 0.1 eV.", "Without a U, r²SCAN can turn an insulating sulfide or selenide with moments into a metal, as r²SCAN did GaV₄S₈ in our tests, though most such metals had no gap in HSE06 either.", "r²SCAN can give a metal moments that are too large, or that the real one lacks, and can choose the wrong order."], "caution": "Some of these results are doubtful; see the notes after them.", "values": {"magnetic_order": "ferromagnetic", "kind_of_order_is_decided_in_this_method": true, "net_moment_μB_per_formula_unit": 4.0, "magnetisation_T": 0.53, "site_moments_μB": {"Cr": 2.91, "Ti": 0.67, "S": -0.06}, "spin_polarisation_at_fermi_level_percent": 100, "whole_band_gap_of_the_insulating_spin_eV": 1.37, "list_of_orders": [{"order": "parallel spins", "energy_meV_per_magnetic_atom": 0}, {"order": "spins opposed in all of the Cr–Ti pairs at 3.09 Å, all of the Cr–Cr pairs at 3.50 Å, none of the Cr–Ti pairs at 4.30 Å and half at 4.47 Å", "energy_meV_per_magnetic_atom": 27}, {"order": "spins opposed in none of the Cr–Ti pairs at 3.09 Å, 1/3 of the Cr–Cr pairs at 3.50 Å, 1/3 of the Cr–Ti pairs at 4.30 Å and 1/3 at 4.47 Å (0.5 μB on Ti)", "energy_meV_per_magnetic_atom": 31}]}, "structure": {"cell": {"a": 6.037, "c": 16.821}, "sites": [["Cr", "6c", 0, 0, 0.1583], ["Ti", "6c", 0, 0, 0.3417], ["S", "18f", 0.0042, 0.3197, 0.7513]], "relaxed_in": "r²SCAN", "starting_structure": "a calculated one from the Alexandria database"}, "ground_state": {"method": "r²SCAN", "program": "dft", "energy_above_hull_meV_per_atom": 36}, "notes_on_the_results": {"notes": ["By their coarse meshes of k-points, the list's energies can be several meV off.", "This is the lowest state found from 19 collinear starts. The list's distances and energies, per Cr or Ti atom, are from rougher runs with fewer k-points, on the structure relaxed from parallel spins. With the two compared states relaxed and with the full k-points, the best other state lies 22 meV per Cr or Ti atom higher. The list leaves out further states, from +41 up.", "The Ti ions lie on a symmetry axis and, by a rough count from the net moment, may have their d level partly filled, and no run started from a Jahn–Teller distortion that alternates from ion to ion. So r²SCAN could have missed a gap that needs such a distortion, or an order of the orbitals or charges.", "It is a half-metal, with its gap in the minority spin."]}}